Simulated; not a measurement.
{"formula": "YIrPO", "space_group": "P4/nmm", "property": "orbital make-up of the electronic states", "method": {"name": "r²SCAN, with Löwdin's projections of the states", "program": "our DFT code", "known_error": "In our tests on 61 crystals, our DFT code and VASP agreed within 0.05 eV on a centre and 1 point on a share nine times in ten, but another choice of orbitals often changes a share by 10 to 60% of itself, and typically moves a centre by 0.1 eV, or by 0.3 for an early metal's d and 0.7 for a metal's p."}, "notes": ["Our DFT code projects the states on free atoms' orbitals, made orthogonal by Löwdin's method, and our own script averages over energy, so counts and shares are approximate.", "A shell's centre is the mean energy of the middle 80% of its filled states, over all its element's atoms, and its marks are the means around their 10% and 90% points. Its count includes its share of the bonds, so a formally empty shell has one too.", "What a shell has below the lowest energy that is counted, as in the 2s bands of N, O and F, is left out, so its count can be short.", "Energies are from the Fermi level, and states are counted down to −12 eV. A shell may have gaps between its marks, so its centre is a mean and needn't be a level. Weight in a distant band can pull a mark far out, and the centre too.", "Densities of states are of both spins, and are converged to about 5%, except beside narrow peaks and in dips. Those at the Fermi level are averaged over about 0.1 eV, so beside a steep edge they take in its tail.", "The rest of the states lies in shells that aren't named, such as most elements' outer s, or in no orbital, as between the atoms. Most metals' empty p shells aren't projected on, so their neighbours' counts and shares take in part of that weight.", "The d shell of Y is wide enough to take in part of the neighbours' states, so its weight in the filled states and at the Fermi level can be too high.", "These states are calculated without spin–orbit coupling, which would split Ir 5d."], "values": {"filled_shells": {"Y 4d": {"electrons_per_atom": 1.4, "centre_eV": -5.06, "lower_mark_eV": -6.7, "upper_mark_eV": -2.0}, "Ir 5d": {"electrons_per_atom": 7.8, "centre_eV": -4.52, "lower_mark_eV": -7.3, "upper_mark_eV": -2.2}, "P 3p": {"electrons_per_atom": 3.5, "centre_eV": -5.52, "lower_mark_eV": -7.9, "upper_mark_eV": -1.8}, "O 2p": {"electrons_per_atom": 4.9, "centre_eV": -4.88, "lower_mark_eV": -6.1, "upper_mark_eV": -3.7}}, "states_at_the_fermi_level_per_eV_per_atom": 0.22, "mean_states_per_eV_per_atom_in_ranges_from_the_fermi_level": {"−1.5 to 0 eV": 0.14, "−0.3 to 0 eV": 0.19, "0 to 0.3 eV": 0.28, "0 to 1.5 eV": 0.45}, "shares_at_the_fermi_level_percent": {"P 3p": 33, "Ir 5d": 31, "Y 4d": 14, "O 2p": 4, "the rest": 18}, "states_at_the_fermi_level_per_eV_per_atom_of_its_element": {"Y 4d": 0.12, "Ir 5d": 0.27, "P 3p": 0.29, "O 2p": 0.032}}, "structure": {"origin_choice": 2, "cell": {"a": 3.934, "c": 8.063}, "sites": [["Y", "2c", 0.25, 0.25, 0.3661], ["Ir", "2a", 0.75, 0.25, 0], ["P", "2c", 0.25, 0.25, 0.839], ["O", "2b", 0.75, 0.25, 0.5]], "relaxed_in": "r²SCAN", "starting_structure": "a calculated one from the Open Quantum Materials Database"}, "ground_state": {"method": "r²SCAN", "program": "our DFT code", "energy_above_hull_meV_per_atom": 44, "magnetic_order": "none"}, "notes_on_the_results": {"notes": ["Within 1.5 eV of the Fermi level the density of states, per eV and atom and averaged over about 0.1 eV, is highest (0.74) at +0.65 eV. It stays above half of that from +0.28 to +1.18 eV. Within 1.5 eV of the Fermi level it is lowest (0.099) at −1.20 eV."]}, "run_times": {"this_property": ["Our DFT code, r²SCAN single point with density of states (8 atoms, 405 k-points, 2,312-point k-mesh for the density of states): 8 s on 16 vCPUs (AMD EPYC)."]}}